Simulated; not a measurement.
{"series": "A molecule breaks one of a surface atom's bonds (the proton's relay: none; the surface: Si₀.₅Ge₀.₅(100)-(2×1), with one Cl on each dimer atom; the site: 1; the bond: to *Ge (a back bond); the atom's end groups: Cl; the atom's bonds to the solid: 3)", "what_changes": "the etchant", "about": "These values are gathered from the members' own records, and the series may have further members that aren't given here. A pair of members is compared in the methods that have both. The methods disagree on it if two put it in opposite orders, each by more than any stated margin, and it's otherwise too close to tell if one is within that margin. Signs are counted likewise. A percentage is null where the mean size is within the margin. Agreement between methods doesn't show that they're right.", "quantities": [{"quantity": "the adsorption energy, in eV", "methods_and_checks": ["Plane-wave PAW DFT on slabs in the DFT code, with no zero-point terms. A learned potential proposed the structures, r²SCAN+rVV10 converged them, and any other method is a single point on those. Where 17 saddles from the same search were set against experiments, mostly for small molecules on silicon and metals, r²SCAN+rVV10's energy from the gas was off by 0.38 eV on average (70% of their mean size), and too low in 16. Against seven measured activation energies of eliminations from silanes, halodisilanes and germanes in the gas, r²SCAN+rVV10 with zero-point terms was off by 0.18 eV on average (8%), and missed our mark on the changes between like reactions (0.28 eV off, or about 100% of their mean size). On those molecules ωB97M-V (7%) and CCSD(T) (5%) met our marks. The highest step of one atom's removal didn't predict the measured activation energies of eight whole etches of Si and SiO₂, and missed our mark. Three of those, all by halogens or their atoms, had a stage for which no path to a stable product was found, and the other five were off by 0.8 eV on average (about 80%). RPBE has no dispersion term, so can put a state that dispersion binds, as it does a large adsorbed molecule, far too high. The methods' agreement is therefore also counted without it."], "members": [{"member": "Cl₂", "note": "Its own record lists a doubt. A search for the etchant's first reaction there has a record of its own.", "r²SCAN+rVV10": -0.21, "HSE06-D3(BJ)": -0.21, "rev-vdW-DF2": -0.19, "RPBE": 0.12, "ωB97M-V": -0.19}, {"member": "HCl", "note": "Its own record lists a doubt.", "r²SCAN+rVV10": -0.17, "HSE06-D3(BJ)": -0.17, "rev-vdW-DF2": -0.15, "RPBE": 0.06, "ωB97M-V": -0.16}], "agreement": {"margin": 0.03, "all methods but RPBE": {"on_each_member's_sign": {"agree": 2, "disagree": 0}, "on_each_pair's_order": {"agree": 0, "disagree": 0, "too_close_to_tell": 1}}, "all methods": {"on_each_member's_sign": {"agree": 0, "disagree": 2}, "on_each_pair's_order": {"agree": 0, "disagree": 1}}, "HSE06-D3(BJ) against r²SCAN+rVV10": {"on_each_member's_sign": {"agree": 2, "disagree": 0}, "on_each_pair's_order": {"agree": 1, "disagree": 0}, "mean_difference": 0.0, "mean_absolute_difference_as_percent_of_the_mean_size": 0.0, "mean_absolute_difference_in_changes_between_members_as_percent_of_their_mean_size": 0.0}, "rev-vdW-DF2 against r²SCAN+rVV10": {"on_each_member's_sign": {"agree": 2, "disagree": 0}, "on_each_pair's_order": {"agree": 1, "disagree": 0}, "mean_difference": 0.02, "mean_absolute_difference_as_percent_of_the_mean_size": 10.5, "mean_absolute_difference_in_changes_between_members_as_percent_of_their_mean_size": 0.0}, "ωB97M-V against r²SCAN+rVV10": {"on_each_member's_sign": {"agree": 2, "disagree": 0}, "on_each_pair's_order": {"agree": 0, "disagree": 0, "too_close_to_tell": 1}, "mean_difference": 0.015, "mean_absolute_difference_as_percent_of_the_mean_size": 7.9, "mean_absolute_difference_in_changes_between_members_as_percent_of_their_mean_size": 25.0}, "RPBE against r²SCAN+rVV10": {"on_each_member's_sign": {"agree": 0, "disagree": 2}, "on_each_pair's_order": {"agree": 0, "disagree": 1}, "mean_difference": 0.28, "mean_absolute_difference_as_percent_of_the_mean_size": 147.4, "mean_absolute_difference_in_changes_between_members_as_percent_of_their_mean_size": 250.0}}}, {"quantity": "the reaction energy, in eV", "methods_and_checks": ["Plane-wave PAW DFT on slabs in the DFT code, with no zero-point terms. A learned potential proposed the structures, r²SCAN+rVV10 converged them, and any other method is a single point on those. Where 17 saddles from the same search were set against experiments, mostly for small molecules on silicon and metals, r²SCAN+rVV10's energy from the gas was off by 0.38 eV on average (70% of their mean size), and too low in 16. Against seven measured activation energies of eliminations from silanes, halodisilanes and germanes in the gas, r²SCAN+rVV10 with zero-point terms was off by 0.18 eV on average (8%), and missed our mark on the changes between like reactions (0.28 eV off, or about 100% of their mean size). On those molecules ωB97M-V (7%) and CCSD(T) (5%) met our marks. The highest step of one atom's removal didn't predict the measured activation energies of eight whole etches of Si and SiO₂, and missed our mark. Three of those, all by halogens or their atoms, had a stage for which no path to a stable product was found, and the other five were off by 0.8 eV on average (about 80%). RPBE has no dispersion term, so can put a state that dispersion binds, as it does a large adsorbed molecule, far too high. The methods' agreement is therefore also counted without it."], "members": [{"member": "Cl₂", "note": "Its own record lists a doubt. A search for the etchant's first reaction there has a record of its own.", "r²SCAN+rVV10": -1.56, "HSE06-D3(BJ)": -1.41, "rev-vdW-DF2": -1.4, "RPBE": -0.09, "ωB97M-V": -1.65}, {"member": "HCl", "note": "Its own record lists a doubt.", "r²SCAN+rVV10": 0.2, "HSE06-D3(BJ)": 0.28, "rev-vdW-DF2": 0.27, "RPBE": 1.02, "ωB97M-V": 0.14}], "agreement": {"margin": 0.03, "all methods but RPBE": {"on_each_member's_sign": {"agree": 2, "disagree": 0}, "on_each_pair's_order": {"agree": 1, "disagree": 0}}, "all methods": {"on_each_member's_sign": {"agree": 2, "disagree": 0}, "on_each_pair's_order": {"agree": 1, "disagree": 0}}, "HSE06-D3(BJ) against r²SCAN+rVV10": {"on_each_member's_sign": {"agree": 2, "disagree": 0}, "on_each_pair's_order": {"agree": 1, "disagree": 0}, "mean_difference": 0.115, "mean_absolute_difference_as_percent_of_the_mean_size": 13.1, "mean_absolute_difference_in_changes_between_members_as_percent_of_their_mean_size": 4.0}, "rev-vdW-DF2 against r²SCAN+rVV10": {"on_each_member's_sign": {"agree": 2, "disagree": 0}, "on_each_pair's_order": {"agree": 1, "disagree": 0}, "mean_difference": 0.115, "mean_absolute_difference_as_percent_of_the_mean_size": 13.1, "mean_absolute_difference_in_changes_between_members_as_percent_of_their_mean_size": 5.1}, "ωB97M-V against r²SCAN+rVV10": {"on_each_member's_sign": {"agree": 2, "disagree": 0}, "on_each_pair's_order": {"agree": 1, "disagree": 0}, "mean_difference": -0.075, "mean_absolute_difference_as_percent_of_the_mean_size": 8.5, "mean_absolute_difference_in_changes_between_members_as_percent_of_their_mean_size": 1.7}, "RPBE against r²SCAN+rVV10": {"on_each_member's_sign": {"agree": 2, "disagree": 0}, "on_each_pair's_order": {"agree": 1, "disagree": 0}, "mean_difference": 1.15, "mean_absolute_difference_as_percent_of_the_mean_size": 130.1, "mean_absolute_difference_in_changes_between_members_as_percent_of_their_mean_size": 36.9}}}]}